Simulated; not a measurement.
{"formula": "C7H3NF2", "space_group": "P-1", "property": "band gap", "method": {"name": "HSE06, without phonons or spin–orbit coupling, but for the values that name the coupling", "program": "dft", "known_error": "In our tests on crystals of molecules or rare-gas atoms, HSE06's gap was 2 to 4.6 eV narrower than our G₀W₀'s and 3.8 narrower than one measured band gap, though 0.3 above one edge of absorption."}, "notes": ["HSE06's band edges were sought on its k-mesh, at points where the ground state's bands lie at or near their edges, and where its own levels pointed to a narrower gap. So a place that symmetry doesn't fix is usually taken from those bands, and is only rough.", "Coordinates of k are in the reciprocal axes of the conventional cell."], "structure": {"cell": {"a": 6.468, "b": 7.084, "c": 7.225, "alpha": 111.2, "beta": 105.17, "gamma": 100.83}, "sites": [["C", "2i", 0.2308, 0.2375, 0.2602], ["C", "2i", 0.2319, 0.4365, 0.3886], ["C", "2i", 0.2457, 0.2034, 0.0626], ["C", "2i", 0.248, 0.6039, 0.3283], ["C", "2i", 0.253, 0.807, 0.4664], ["C", "2i", 0.2584, 0.3631, 0.9933], ["C", "2i", 0.2601, 0.5605, 0.127], ["H", "2i", 0.219, 0.1142, 0.3154], ["H", "2i", 0.2467, 0.0489, 0.9587], ["H", "2i", 0.2667, 0.3335, 0.8383], ["N", "2i", 0.2587, 0.9734, 0.5809], ["F", "2i", 0.2206, 0.4769, 0.581], ["F", "2i", 0.2719, 0.7174, 0.0651]], "relaxed_in": "r²SCAN+rVV10", "starting_structure": "a measured one from the Crystallography Open Database"}, "values": {"band_gap_eV": 4.48, "gap_type": "indirect", "valence_top_at": "near k = (0.23, 0.3, −0.03)", "conduction_bottom_at": "near k = (−0.57, 0.11, 0.37)", "least_direct_gap_eV": 4.58, "least_direct_gap_at": "zone-boundary point k = (0.5, −0.5, 0)", "band_gap_with_spin_orbit_eV": 4.48}, "ground_state": {"method": "r²SCAN+rVV10", "program": "dft", "energy_above_hull_meV_per_atom": 376, "band_gap_eV": 3.69, "magnetic_order": "none"}, "notes_on_the_results": {"notes": ["Spin–orbit coupling doesn't change the gap in r²SCAN on this structure, and so is taken not to change HSE06's.", "The remaining notes are on the crystal's structure and ground state.", "Its volume ends 8% smaller than in the measured structure from which it began. The calculation leaves out thermal and zero-point expansion."]}, "run_times": {"this_property": ["HSE06 single point with band energies (26 atoms, 3×3×3 k-mesh, bands at 9 k-points): 15 s on 16 vCPUs (AMD EPYC).", "r²SCAN single point (26 atoms, 36 k-points): 11 s on 4 vCPUs (Intel Xeon).", "r²SCAN single point (26 atoms, 150 k-points): 7 s on 16 vCPUs (AMD EPYC).", "r²SCAN single point with band energies, 2 runs (26 atoms, 36 k-points): 7 s (bands at 156 k-points) and 7 s (bands at 60 k-points) on 16 vCPUs (AMD EPYC).", "r²SCAN+SOC single point with band energies (26 atoms, 36 k-points, with a search for the band edges over many further k-points): 18 s on 16 vCPUs (AMD EPYC).", "Together these used 15 vCPU-minutes.", "Of these, the runs added for a study of the band edges with spin–orbit coupling (methods run: r²SCAN, r²SCAN+SOC) used 11 vCPU-minutes.", "A calculation may also rest on runs that weren't added for it."]}}